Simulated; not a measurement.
{"formula": "K2MgHF3", "space_group": "Immm", "property": "spin–orbit splittings at the band edges", "method": {"name": "r²SCAN with spin–orbit coupling", "program": "dft", "known_error": "In our tests on 11 semiconductors with no atom heavier than tellurium, r²SCAN's split-off energies were typically 5% under the measured ones (in Carrier and Wei, arXiv:cond-mat/0403409), while its gaps are usually too narrow, and its spin splittings have had only one test against measurement (Sakano et al., arXiv:1205.3005)."}, "notes": ["The bands, and so the gap, were made self-consistent with spin–orbit coupling, with no atom moved.", "The crystal has an inversion, which with time reversal keeps every level twofold, so no band's spins are split.", "Coordinates of k are in the reciprocal axes of the conventional cell.", "The remaining notes are on the crystal's structure and ground state.", "The gap in r²SCAN is typically 20 to 30% too narrow, by our tests."], "structure": {"cell": {"a": 3.893, "b": 3.985, "c": 13.212}, "sites": [["K", "4i", 0, 0, 0.3515], ["Mg", "2a", 0, 0, 0], ["H", "2b", 0, 0.5, 0.5], ["F", "2d", 0.5, 0, 0.5], ["F", "4i", 0, 0, 0.1518]], "relaxed_in": "r²SCAN", "starting_structure": "a calculated one from the Alexandria database"}, "values": {"r²SCAN_gap_without_the_coupling_eV": 5.49, "r²SCAN_gap_with_the_coupling_eV": 5.49, "valence_top_at": "zone-boundary point k = (0.5, 0, 0.5)", "conduction_bottom_at": "zone-boundary point k = (0, 0, 1)", "valence_spin_splitting_meV": 0, "valence_spin_splitting_coefficient_α_eV_Å": 0, "conduction_spin_splitting_meV": 0, "conduction_spin_splitting_coefficient_α_eV_Å": 0}, "ground_state": {"method": "r²SCAN", "program": "dft", "energy_above_hull_meV_per_atom": 17, "magnetic_order": "none"}, "notes_on_the_results": {"notes": ["Without the coupling, neither edge is a threefold level that lies clear of the other bands, so no split-off energy is given."]}, "run_times": {"this_property": ["r²SCAN+SOC single point with band energies (7 atoms, 120 k-points, with a search for the band edges over many further k-points): 7 s on 16 vCPUs (Intel Xeon)."]}}